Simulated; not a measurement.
{"formula": "ScAm2TaO7", "space_group": "Imma", "property": "magnetic ground state among collinear orders", "method": {"name": "r²SCAN", "program": "dft", "known_error": "On compounds of Ce, Yb and the actinides in our tests, it told rightly whether a magnet has a net moment or is an antiferromagnet in 29 of 41, and gave moments to 30 of 43 that have no magnetic order."}, "notes": ["The moments are spins alone, and a site's is that within a sphere whose radius is about 0.4 of its atom's shortest bond.", "A label such as Am1 counts that element's sites, in the structure's order.", "The values with spin–orbit coupling rest on a further run, with no atom moved and the spins started along c. All the others leave it out.", "Nearly all the compounds of Am from which the hull is built are copies of like elements' compounds, so a missing competing phase is likelier than usual.", "A partly filled 5f shell has several states in r²SCAN, and a calculation can end in one that is up to 0.1 eV per atom above the lowest, with another gap and another ranking of the magnetic orders. In our tests against measurement, r²SCAN bound trivalent americium too weakly, by about 0.8 eV for each Am atom, and tetravalent by 0.4. So it can make americium divalent where it really isn't.", "The moments on americium are the spins alone, without the orbital moment. In trivalent americium, the usual kind, the orbital moment cancels the spin, so americium may really have no moment.", "r²SCAN puts the filled 5f levels of americium too high and the empty ones too low, so the real gap may be much wider than r²SCAN's, as it was by 1.5 to 2 eV in our tests of three dioxides.", "The ground state's two gaps alone don't show whether spin–orbit coupling has inverted the bands."], "caution": "Some of these results are doubtful; see the notes after them.", "values": {"magnetic_order": "ferromagnetic", "kind_of_order_is_decided_in_this_method": true, "net_moment_μB_per_formula_unit": 12.0, "magnetisation_T": 0.96, "site_moments_μB": {"Am1": 5.41, "Am2": 5.35, "O1": -0.04, "O3": -0.07}, "with_spin_orbit": {"sizes_of_spin_moments_μB": {"Am": 5.2}, "net_spin_moment_μB_per_formula_unit": 11.7}, "without_it_on_the_same_k_points": {"sizes_of_spin_moments_μB": {"Am": 5.38}, "net_spin_moment_μB_per_formula_unit": 12.0}, "list_of_orders": [{"order": "parallel spins", "energy_meV_per_magnetic_atom": 0}, {"order": "spins opposed in none of the Am2–Am2 pairs at 3.68 Å, 1/4 of the Am1–Am2 pairs at 3.72 Å and half of the Am1–Am1 pairs at 3.75 Å", "energy_meV_per_magnetic_atom": 4.1}, {"order": "spins opposed in none of the Am2–Am2 pairs at 3.68 Å, half of the Am1–Am2 pairs at 3.72 Å and none of the Am1–Am1 pairs at 3.75 Å", "energy_meV_per_magnetic_atom": 7.4}, {"order": "spins opposed in all of the Am2–Am2 pairs at 3.68 Å, half of the Am1–Am2 pairs at 3.72 Å and none of the Am1–Am1 pairs at 3.75 Å", "energy_meV_per_magnetic_atom": 13.6}]}, "structure": {"cell": {"a": 7.368, "b": 7.509, "c": 10.513}, "sites": [["Sc", "4c", 0.25, 0.25, 0.25], ["Am", "4a", 0, 0, 0], ["Am", "4d", 0.25, 0.25, 0.75], ["Ta", "4b", 0, 0, 0.5], ["O", "4e", 0, 0.25, 0.1521], ["O", "4e", 0, 0.25, 0.5648], ["O", "4e", 0, 0.25, 0.8712], ["O", "16j", 0.1976, 0.0351, 0.3753]], "relaxed_in": "r²SCAN", "starting_structure": "a guess, made by putting other elements into another crystal's structure, with its cell estimated from like compounds, by learned potentials and a fit to DFT's volumes"}, "ground_state": {"method": "r²SCAN", "program": "dft", "energy_above_hull_meV_per_atom": 0}, "notes_on_the_results": {"notes": ["By their coarse meshes of k-points, the list's energies can be several meV off.", "This is the lowest state found from 12 collinear starts. The list's distances and energies, per Am, are from rougher runs with fewer k-points, on the structure relaxed from parallel spins. With the full k-points, and relaxed only where that promised a gain, the best other state lies 4.1 meV per Am higher. The list leaves out further states, from +7.7 up."]}}